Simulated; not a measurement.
{"formula": "CsTlCrCl6", "space_group": "P312", "property": "refractive index and optical absorption", "method": {"name": "r²SCAN+U+rVV10 by independent particles, moved to HSE06's gap, without excitons, local fields, phonons or spin–orbit coupling", "program": "dft", "known_error": "We have no test on magnets, and in our tests on 54 other crystals with direct gaps over 1.2 eV, it missed the refractive index measured below the gap by 3% on average."}, "notes": ["In a magnet one shift for all transitions is crude, and those within an ion's own shell, which colour many such crystals, are missing. If p, d or f levels of Tl form a band edge, spin–orbit coupling mixes them, which can brighten a weak or forbidden transition, though not one that parity forbids.", "HSE06 can hold up moments and open a false gap in a compound that is really a metal, as many with one d electron or a mixed valence are.", "The onsets share the error of HSE06's gap. In our tests on 44 magnetic insulators of 3d metals, HSE06 missed the measured gap, mostly an edge of absorption, by 0.7 eV on average, and was usually too wide.", "Coordinates of k are in the reciprocal axes of the conventional cell.", "The remaining notes are on the crystal's structure and ground state.", "In our tests on five chlorides and bromides, the gap in r²SCAN with a U was up to 1.5 eV too narrow.", "r²SCAN+U+rVV10 can choose the wrong magnetic order, or give one to a crystal that really has none."], "caution": "The crystal's structure or ground state is in some doubt; see the notes after the results.", "structure": {"cell": {"a": 6.824, "c": 7.416}, "sites": [["Cs", "1a", 0, 0, 0], ["Tl", "1d", "1/3", "2/3", 0.5], ["Cr", "1f", "2/3", "1/3", 0.5], ["Cl", "6l", 0.3905, 0.0516, 0.6867]], "relaxed_in": "r²SCAN+U+rVV10 (U = 1 eV on Cr)", "starting_structure": "a calculated one from the Alexandria database"}, "values": {"refractive_index_at_long_wavelengths": 1.86, "electronic_permittivity": 3.45, "refractive_index_at_589_nm": 1.97, "refractive_index_at_589_nm_by_polarisation": {"across c": 2.02, "along c": 1.85}, "birefringence_at_long_wavelengths": 0.113, "birefringence_at_589_nm": 0.171, "abbe_number": null, "onset_of_direct_absorption_at_1_per_μm_eV": 2.81, "onset_above_band_gap_eV": 1.81, "onset_of_direct_absorption_at_10_per_μm_eV": 2.87, "direct_absorption_at_589_nm_per_μm": 0, "efficiency_of_an_ideal_solar_cell_0.5_μm_thick_by_direct_absorption_percent": 1.8}, "ground_state": {"method": "r²SCAN+U+rVV10", "program": "dft", "energy_above_hull_meV_per_atom": 117, "magnetic_order": "ferromagnetic", "kind_of_order_is_decided_in_this_method": false}, "notes_on_the_results": {"notes": ["Every transition is moved up by 0.79 eV, which makes the least direct gap 2.74 eV, as in HSE06. The band gap in HSE06 is 1.00 eV, and without a phonon or the flip of a spin nothing is absorbed between the two.", "The transition across r²SCAN+U+rVV10's least direct gap, at a point near k = (0, 0, 0.04), is forbidden or nearly so: its Kane energy 2|p|²/m is under 0.01 eV. The first transition at that point whose mean Kane energy is 1 eV or more lies 0.60 eV higher.", "The polarisations' onsets lie close together: their spread, from where one reaches 1 per μm to where all do, is 0.02 eV.", "Up to 10 eV, the mean ε₂, smoothed by 0.1 eV, has 5 peaks, of which the lowest in energy and the most prominent are 5.5 at 3.9 eV, 1.5 at 4.9 eV, 5.2 at 6.2 eV and 2.4 at 7.9 eV.", "The mean index rises by 0.1330 from 656 to 486 nm, for an Abbe number of 7.3, which doesn't count, since the crystal absorbs at or near those wavelengths.", "Sunlight (AM1.5G) offers 48.1 mA/cm² above the band gap of 1.00 eV, of which a film 500 nm thick on a mirror, with no reflection at its front, absorbs 3.0 by direct transitions. With only the radiative loss of a perfect absorber with that gap, a film's efficiency would be 1.8%.", "The remaining notes are on the crystal's structure and ground state.", "The magnetic order is undecided, since the lowest states are too close to rank with confidence.", "The gap depends on the order: in r²SCAN+U+rVV10 and on the same k-points, another state, with opposed spins and no net moment, has a gap that is 0.09 eV wider."]}, "run_times": {"this_property": ["HSE06 single point with band energies (9 atoms, 3×3×3 k-mesh, bands at 6 k-points, spin-polarised): 2.9 min on 16 vCPUs (Intel Xeon).", "r²SCAN+U+rVV10 single point with independent-particle optics (9 atoms, 150 k-points, 75-point k-mesh for the optics, 97 bands, k·p interpolation between the k-points, spin-polarised): 87 s on 4 vCPUs (Intel Xeon).", "r²SCAN+U+rVV10 single point with independent-particle optics (9 atoms, 150 k-points, 1 k-point for the optics, 24 empty bands, spin-polarised): 39 s on 16 vCPUs (Intel Xeon).", "Together these used 62 vCPU-minutes."]}}